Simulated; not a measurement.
{"formula": "BaMgPd2Ga2", "space_group": "P-3m1", "property": "plasma frequency and Fermi velocity", "method": {"name": "r²SCAN", "program": "The DFT code and BoltzTraP2 26.3.1", "known_error": "In our tests on 28 metals, its plasma frequencies missed the measured ones by 13% in the median and were mostly too high, most of all in the magnets Fe and FeSn, at 1.7 and 2.6 times the measured."}, "notes": ["BoltzTraP2 interpolated the bands from 493 irreducible k-points. The sums over the Fermi surface are at 300 K, without spin–orbit coupling. The plasma frequency is Drude's, unscreened. All electrons are taken to have one mean free path λ, which isn't calculated. Correlations that make electrons heavier are left out."], "structure": {"cell": {"a": 4.419, "c": 7.766}, "sites": [["Ba", "1a", 0, 0, 0], ["Mg", "1b", 0, 0, 0.5], ["Pd", "2d", "1/3", "2/3", 0.3656], ["Ga", "2d", "1/3", "2/3", 0.6959]], "relaxed_in": "r²SCAN", "starting_structure": "a calculated one from the Alexandria database"}, "values": {"plasma_frequency_eV": 4.87, "rms_fermi_velocity_1e5_m_per_s": 6.16, "resistivity_times_mean_free_path_1e-16_ohm_m2": 14.3, "lowest_plasma_frequency_eV": 1.96, "highest_plasma_frequency_eV": 5.81, "resistivity_times_mean_free_path_along_best_axis_1e-16_ohm_m2": 10.6, "resistivity_times_mean_free_path_along_worst_axis_1e-16_ohm_m2": 50.4}, "ground_state": {"method": "r²SCAN", "program": "dft", "energy_above_hull_meV_per_atom": 0, "magnetic_order": "none"}, "notes_on_the_results": {"notes": ["The plasma frequency is 5.81 eV in the ab plane and 1.96 along c, with a root mean square of 4.87. On their own k-mesh, these sums have 0.53 states per eV and atom at the Fermi level.", "The resistivity times λ is 10.6 × 10⁻¹⁶ Ω m² in the ab plane and 50.4 along c, with a harmonic mean of 14.3."]}, "run_times": {"this_property": ["r²SCAN single point with band energies, 2 runs (6 atoms, 375 k-points): 16 s (bands at 76 k-points) and 32 s (bands at 202 k-points) on 4 vCPUs (AMD EPYC).", "r²SCAN single point with band energies, 3 runs (6 atoms, 375 k-points): from 16 s to 20 s (both of those: bands at 320 k-points) on 16 vCPUs (AMD EPYC), summing to 53 s.", "BoltzTraP2, band interpolation and Boltzmann transport, 3 runs (6 atoms, 4 bands): from 8 s (493 irreducible k-points) to 10 s (202 irreducible k-points) on 4 vCPUs (AMD EPYC), summing to 27 s.", "Together these used 19 vCPU-minutes."]}}